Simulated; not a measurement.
{"formula": "Zr5CuAl2", "space_group": "Pbam", "property": "optical response and colour of a metal", "method": {"name": "r²SCAN", "program": "dft", "known_error": "In our tests on 21 metals, its reflectance near 633 nm missed the measured one by 4 percentage points in the median, but by 19 to 28 in copper, TiN and AuAl₂, and in an earlier test by 38 in VN."}, "notes": ["The spectrum is that of independent particles, without local fields or spin–orbit coupling. The free electrons' damping isn't calculated, but taken as 0.1 eV. The transitions between bands are smeared by 0.1 eV, and their lifetimes, which would smooth peaks and dips, are left out.", "A reflectance is a flat surface's at normal incidence, and the colour is that of its mirror reflection in daylight. They and ε are means over polarisations. The film is free-standing and has that mean ε, and the sunlight is AM1.5G. The sphere is far smaller than the wavelength, and a value for a range is a mean over photon energy. The dip is the lowest clear local minimum from 390 to 750 nm, and its place is only rough.", "The lowest plasmon is taken as the first energy at which ε₁ rises through zero with an ε₂ under 2, or under 5 if that zero is sharp. The strongest peak of energy loss can lie far higher. Over 8 eV ε₁ often grazes zero, so the plasmon can be many eV wide, and another zero could have counted. Its energy hasn't been tested against measurement."], "structure": {"cell": {"a": 5.906, "b": 11.73, "c": 4.59}, "sites": [["Zr", "2a", 0, 0, 0], ["Zr", "4g", 0.0972, 0.2687, 0], ["Zr", "4h", 0.1782, 0.6136, 0.5], ["Cu", "2c", 0, 0.5, 0], ["Al", "4h", 0.165, 0.8647, 0.5]], "relaxed_in": "r²SCAN", "starting_structure": "a calculated one from the Alexandria database"}, "values": {"unscreened_plasma_energy_of_free_electrons_eV": 2.17, "least_unscreened_plasma_energy_over_polarisations_eV": 1.9, "polarisation_of_plasmon_and_onset": "along a", "lowest_plasmon_eV": 15.52, "interband_onset_eV": null, "reflectance_percent": {"450 nm": 51, "550 nm": 54, "633 nm": 56, "650 nm": 57}, "permittivity_at_633_nm": {"ε1": -1.6, "ε2": 22}, "dip_in_reflectance": {"wavelength_nm": 410, "reflectance_percent": 49}, "interband_ε2": {"0.5 eV": 68, "0.75 eV": 52, "1 eV": 46, "1.25 eV": 32, "1.5 eV": 29, "2 eV": 21, "3 eV": 14, "5 eV": 7.0}, "plasmonic_quality_−ε1/ε2_at_633_nm": 0.07, "colour_CIELAB": {"L*": 78, "a*": 0, "b*": 2, "C*": 2}, "sunlight_absorbed_by_an_opaque_piece_percent": 42, "daylight_through_a_10_nm_film_percent": 22, "width_of_hyperbolic_range_eV": 0.0, "absorption_of_a_small_sphere_in_water_um2_per_um3": {"400 to 700 nm": 15, "700 to 1350 nm": 4.6}, "mean_interband_ε2_from_800_to_2500_nm": 43}, "ground_state": {"method": "r²SCAN", "program": "dft", "energy_above_hull_meV_per_atom": 83, "magnetic_order": "none"}, "notes_on_the_results": {"notes": ["The free electrons' plasma energy is 2.17 eV (2.4 along a, 2.2 along b and 1.9 along c). The plasmon is given for light polarised along a, where the crystal conducts best. That polarisation's ε₁ first rises through zero at 0.58 eV, but with an ε₂ of 55 that is too damped to count as a plasmon. The lowest zero that is sharp, or has little loss, is the plasmon at 15.52 eV.", "For light polarised along a, the ε₂ of the transitions between bands is already over 1 at 0.3 eV, the lowest energy that is looked at, so no onset is given. A clear window, in which it stays under 1 just above the plasmon, is looked for only where the plasmon lies under 5 eV.", "At 633 nm, depending on the polarisation, it reflects 57% along a, 54% along b and 58% along c, a contrast of 4 points.", "The absorption of a small sphere of it in water has no strong, clear peak between 0.5 and 5 eV, but rises to 72 μm² per μm³ by 5 eV. The sphere's plasmon needs ε₁ near −3.5 and a small ε₂.", "From 1.13 eV to 1.71 eV, ε₁ is negative for one polarisation and positive for another, and that is the widest of several such stretches. But to count as hyperbolic it has to be larger in size than ε₂ in both, and no such range is 0.05 eV wide. Within that stretch it comes nearest at 1.44 eV, where ε is −4.0 + 31i along a, 1.1 + 25i along b and 6.6 + 31i along c."]}, "run_times": {"this_property": ["r²SCAN single point with independent-particle optics (16 atoms, 180 k-points, 90-point k-mesh for the optics, 228 bands, k·p interpolation between the k-points): 2.8 min on 4 vCPUs (AMD EPYC)."]}}